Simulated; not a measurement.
{"formula": "Bi4HgSeS6", "space_group": "C2/m", "property": "refractive index and optical absorption", "method": {"name": "r²SCAN+rVV10 by independent particles, moved to HSE06's gap, without excitons, local fields, phonons or spin–orbit coupling", "program": "dft", "known_error": "In our test on PbTe, whose gap spin–orbit coupling nearly closes, this method falsely made it a solar cell of 28% efficiency."}, "notes": ["If p, d or f levels of Bi and Hg form a band edge, spin–orbit coupling mixes them, which can brighten a weak or forbidden transition, though not one that parity forbids, and can shrink the spread between polarisations.", "The onsets share the error of HSE06's gap. In our tests on 56 compounds of Tl, Pb or Bi, HSE06 without spin–orbit coupling missed the measured gap by 0.5 eV on average, and was usually too wide.", "Coordinates of k are in the reciprocal axes of the conventional cell.", "The remaining notes are on the crystal's structure and ground state.", "The ground state's two gaps alone don't show whether spin–orbit coupling has inverted the bands.", "Without spin–orbit coupling, the gap in r²SCAN+rVV10 of a compound of Pb, Bi or Po can be far wider than the real one, as it is in PbTe and Bi₂Te₃.", "With spin–orbit coupling a gap in r²SCAN+rVV10 is usually too narrow, unless the bands are inverted, so it needn't be nearer the real one than the gap without."], "caution": "Some of these results are doubtful; see the notes after them.", "values": {"refractive_index_at_long_wavelengths": 3.48, "electronic_permittivity": 12.1, "refractive_index_at_589_nm": 4.47, "refractive_index_at_589_nm_by_polarisation": {"at 32° from c": 3.92, "at 15° from a": 4.43, "along b": 4.99}, "birefringence_at_long_wavelengths": 0.399, "birefringence_at_589_nm": 1.062, "abbe_number": null, "onset_of_direct_absorption_at_1_per_μm_eV": 1.78, "onset_above_band_gap_eV": 0.29, "onset_of_direct_absorption_at_10_per_μm_eV": 2.26, "direct_absorption_at_589_nm_per_μm": 4.2, "efficiency_of_an_ideal_solar_cell_0.5_μm_thick_by_direct_absorption_percent": 24.2}, "structure": {"cell": {"a": 13.667, "b": 4.063, "c": 11.621, "beta": 106.15}, "sites": [["Bi", "4i", 0.1241, 0, 0.4231], ["Bi", "4i", 0.3155, 0, 0.1583], ["Hg", "2a", 0, 0, 0], ["Se", "2d", 0, 0.5, 0.5], ["S", "4i", 0.0349, 0, 0.8088], ["S", "4i", 0.2613, 0, 0.6419], ["S", "4i", 0.3285, 0, 0.9387]], "relaxed_in": "r²SCAN+rVV10", "starting_structure": "a calculated one, made by putting other elements into a structure from the Materials Project or the Crystallography Open Database and relaxing it with the learned potential PET-OMat"}, "ground_state": {"method": "r²SCAN+rVV10", "program": "dft", "energy_above_hull_meV_per_atom": 13, "magnetic_order": "none"}, "notes_on_the_results": {"notes": ["Spin–orbit coupling takes much of HSE06's gap, so this spectrum, which lacks it, may be far from the real one.", "Every transition is moved up by 0.31 eV, which makes the least direct gap 1.50 eV, as in HSE06. That is also its band gap, to within 0.02 eV.", "The transition across r²SCAN+rVV10's least direct gap, at a point near k = (1, 0, −0.11), is weak: its Kane energy 2|p|²/m is 0.39 eV, as a mean over polarisations. The first transition at that point whose mean Kane energy is 1 eV or more lies 0.14 eV higher.", "Some polarisation reaches 1 per μm at 1.59 eV, and at 2.16 eV all of them do, a spread of 0.58 eV. The first polarisation lies at 20° from a and the last at 49° from c, 78° apart.", "Up to 9 eV, the mean ε₂, smoothed by 0.1 eV, has a peak of 23 at 3.6 eV.", "Light of 589 nm lies above the direct gap, so the index there is the real part of a complex one, which we haven't tested and which can change fast with the wavelength. The mean index rises by 0.4369 from 656 to 486 nm, for an Abbe number of 7.9, which doesn't count, since the crystal absorbs at or near those wavelengths.", "Sunlight (AM1.5G) offers 29.3 mA/cm² above the band gap of 1.49 eV, of which a film 500 nm thick on a mirror, with no reflection at its front, absorbs 22.2. With only the radiative loss of a perfect absorber with that gap, a film's efficiency would be 24.2%.", "Spin–orbit coupling, which is left out, narrows the least direct gap by 0.74 eV, and may move the onsets by as much. The absorption at 589 nm could then be much stronger. A solar cell's efficiency could be far from this one."]}, "run_times": {"this_property": ["HSE06 single point with band energies (12 atoms, 60 k-points, bands at 7 k-points): 52 s on 16 vCPUs (Intel Xeon).", "r²SCAN+rVV10 single point with independent-particle optics (12 atoms, 81 k-points, 123 bands, k·p interpolation between the k-points): 1.8 min on 4 vCPUs (Intel Xeon).", "r²SCAN+rVV10 single point with independent-particle optics (12 atoms, 81 k-points, 1 k-point for the optics, 19 empty bands): 68 s on 4 vCPUs (Intel Xeon).", "Together these used 26 vCPU-minutes."]}}